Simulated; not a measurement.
{"formula": "Fe4Ir2GaSi", "space_group": "P-4m2", "property": "Bader charges", "method": {"name": "r²SCAN, with Bader's analysis of the density", "program": "our DFT code", "known_error": "In our tests on over 100 crystals, our DFT code's and VASP's mean charges of an element differed by 0.01 e in the median, and by about 0.3 e at most, in perchlorates, where our DFT code's match a calculation with all the electrons."}, "notes": ["Sites are numbered by element in the order of the structure's list, and are given only where an element's atoms differ by 0.05 e or more.", "A Bader charge is not an oxidation state: in a salt it's usually smaller, and in an alloy it also counts how the atoms share the space.", "Our own script averages the atoms' charges, and gives any maximum of the density on a bond between two like atoms of a non-metal or metalloid to those atoms.", "Electrons between the atoms, as in an electride, count as an atom's unless the density has a maximum there.", "The values leave out spin–orbit coupling.", "The remaining notes are on the crystal's structure and ground state.", "r²SCAN puts the magnetic metals Cr, Fe and Co too low in energy beside many of their compounds, so one that has been made can seem unstable, most of all where that element is among its competing phases.", "r²SCAN can give a metal moments that are too large, or that the real one lacks, and can choose the wrong order."], "values": {"mean_charges_e": {"Fe": 0.4, "Ir": -1.38, "Ga": 0.47, "Si": 0.71}, "charges_of_unlike_sites_e": {"Fe1": 0.53, "Fe2": 0.57, "Fe3": 0.25}, "mean_basin_volumes_Å3": {"Fe": 10.4, "Ir": 18.8, "Ga": 11.1, "Si": 10.4}}, "structure": {"cell": {"a": 4.14, "c": 5.868}, "sites": [["Fe", "1a", 0, 0, 0], ["Fe", "1c", 0.5, 0.5, 0.5], ["Fe", "2g", 0, 0.5, 0.2544], ["Ir", "2g", 0, 0.5, 0.7396], ["Ga", "1b", 0.5, 0.5, 0], ["Si", "1d", 0, 0, 0.5]], "relaxed_in": "r²SCAN", "starting_structure": "a calculated one from the Open Quantum Materials Database"}, "ground_state": {"method": "r²SCAN", "program": "our DFT code", "energy_above_hull_meV_per_atom": 22, "magnetic_order": "ferromagnetic"}, "run_times": {"this_property": ["Our DFT code, r²SCAN single point with Bader charges (8 atoms, 864 k-points, spin-polarised): 1.8 min on 4 vCPUs (AMD EPYC)."]}}